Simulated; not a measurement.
{"formula": "Sr3Ce2ZrAs6", "space_group": "C2/m", "property": "band gap", "method": {"name": "HSE06, without phonons or spin–orbit coupling, but for the values that name the coupling", "program": "dft", "known_error": "In our three tests on gaps that end in an empty f level, HSE06 without spin–orbit coupling lay 0 to 1.1 eV above the measured optical gap."}, "notes": ["Coordinates of k are in the reciprocal axes of the conventional cell.", "The remaining notes are on the crystal's structure and ground state.", "r²SCAN leaves the 4f electron of trivalent Ce at the Fermi level, which can make an insulator a metal. A partly filled 4f shell has several states in r²SCAN, and a calculation can end in one that is up to 0.1 eV per atom above the lowest."], "caution": "The crystal's structure or ground state is in some doubt; see the notes after the results.", "structure": {"cell": {"a": 7.296, "b": 12.639, "c": 7.468, "beta": 109.04}, "sites": [["Sr", "2a", 0, 0, 0], ["Sr", "4g", 0, 0.3316, 0], ["Ce", "4h", 0, 0.1664, 0.5], ["Zr", "2d", 0, 0.5, 0.5], ["As", "4i", 0.2513, 0, 0.718], ["As", "8j", 0.2333, 0.3391, 0.7175]], "relaxed_in": "r²SCAN+rVV10", "starting_structure": "a calculated one from the Alexandria database"}, "values": {"band_gap_eV": 0.65, "gap_type": "indirect", "valence_top_at": "Γ", "conduction_bottom_at": "zone-boundary point k = (0, 1, 0)", "least_direct_gap_eV": 1.04, "least_direct_gap_at": "Γ", "band_gap_with_spin_orbit_eV": 0.59}, "ground_state": {"method": "r²SCAN+rVV10", "program": "dft", "energy_above_hull_meV_per_atom": 5, "band_gap_eV": 0.58, "magnetic_order": "none"}, "notes_on_the_results": {"notes": ["The gap with spin–orbit coupling is HSE06's, less the 0.06 eV that the coupling takes from the gap in r²SCAN on this structure.", "The remaining notes are on the crystal's structure and ground state.", "Its Ce comes out tetravalent, with no moment, which is doubtful in a compound without N, O, F or Cl: in our tests Ce was trivalent in all 30 such compounds that had a gap and a measured structure, though most of their formulas ask for that. So the real crystal, if it exists, may have moments on Ce, and then a narrower gap or none, whatever the method's usual error."]}, "run_times": {"this_property": ["HSE06 single point with band energies (12 atoms, 60 k-points, bands at 8 k-points): 7.3 min on 16 vCPUs (Intel Xeon).", "r²SCAN single point, 2 runs (12 atoms): 10 s (30 k-points) and 23 s (5×5×5 k-mesh) on 4 vCPUs (AMD EPYC).", "r²SCAN single point with band energies (12 atoms, 80 k-points, bands at 130 k-points): 23 s on 16 vCPUs (Intel Xeon).", "r²SCAN single point with band energies, 2 runs (12 atoms, 80 k-points): 22 s (bands at 15 k-points) and 32 s (bands at 25 k-points) on 4 vCPUs.", "r²SCAN+SOC single point with band energies (12 atoms, 60 k-points, with a search for the band edges over many further k-points): 14 s on 16 vCPUs (AMD EPYC).", "Together these used 2.2 vCPU-hours.", "Of these, the runs added for a study of the band edges with spin–orbit coupling (methods run: r²SCAN, r²SCAN+SOC) used 16 vCPU-minutes.", "A calculation may also rest on runs that weren't added for it."]}}